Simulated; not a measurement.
{"material": "amorphous Ta₂O₅ on SiGe₃", "family": "amorphous insulators on silicon, germanium and other cubic channels", "design": {"channel": "SiGe3", "host": "Ta", "guest": null, "share": 0.2, "nitrogen": 0}, "what": "one periodic stack of amorphous Ta₂O₅ and SiGe₃(001), with two interfaces", "formula": "Ta34Ge64O101Si24", "method": "A stack is periodic, with two abrupt interfaces on SiGe₃(001), and has no native oxide, interlayer, hydrogen or fixed charge. The insulator has just enough extra anions to take the electrons of the faces' cut bonds. The channel is an unstrained, ordered cell of eight atoms, and not a random alloy. The insulator was melted and quenched between the faces by the learned potential PET-MAD, with every mass set to 25 u, under restraints that keep the channel whole, its back bonds free of anions, the anions apart and the film unpolarised. Then r²SCAN relaxed it for up to about eight steps at one k-point, with the channel's inner planes held, and lined up the two sides by the potentials at their atoms. The insulator's edges are medians over 6 cells of the glass alone, which PET-MAD quenched and r²SCAN relaxed. They are from PBE0 with 1/ε∞ of exact exchange, in one snapshot of PET-MAD's zero-point and 300 K vibrations. The channel's edges are HSE06's at r²SCAN's lattice, with the valence edge raised as spin–orbit coupling raises r²SCAN's. The code is our DFT code, but for the channel's lattice and spin–orbit shift and the glass's ε∞, which are VASP's.", "check_against_measurements": {"summary": "This method failed its check, against internal photoemission from one group on 12 channels and photoemission from seven groups on silicon. Between channels, a change in the insulator's conduction edge over the channel's valence edge was 0.68 eV off (root mean square), where 0.5 was allowed and predicting no change gives 0.70. A change of insulator was 0.69 eV off for electrons, against 0.64, and 0.87 for holes, against 0.92. Without silica, both were about twice as far off as predicting no change. Against internal photoemission, the conduction edges of insulators other than silica lay 0.5 eV too low on silicon, on average, and 0.5 eV too high on germanium. Barriers for holes were 0.7 eV too high on average, and Al₂O₃'s and HfO₂'s on silicon 0.9 to 2.3 eV too high. Nine of the alloy channels weren't compared, SiGe among them. The channel's gap, which the barrier for electrons subtracts, is unchecked, as are the density, the permittivity and the bonds.", "properties": {}}, "caveats": ["The potential feels no long-range field, and it sets where the ions near the interface end up, and so the interface's dipole. Melting eight pairs again in r²SCAN moved their mean barriers by up to 0.7 eV, and the standard errors leave that out.", "A stack has a gap if r²SCAN gives it over 0.3 eV at its one k-point. The others are averaged in, and the mean is unsound if they are the majority.", "By our own rule, a cell is partly crystallised if its cations' strongest Bragg peak is over half a perfect crystal's. Glassy ones have 0.15 to 0.4 of it, and some lie between.", "The hybrid's gaps of these glasses can miss those of real films by about 2 eV either way. Silica's is 9.9 eV against a measured 8.9 (Afanas'ev and Stesmans, 2000)."], "this_stack": {"electron_barrier_ev": 1.647, "hole_barrier_ev": 3.215, "r2scan_gap_at_one_k_point_ev": 1.14}, "mean_of_all_stacks": {"electron_barrier_ev": 1.338, "hole_barrier_ev": 3.524, "percent_with_a_gap": 100.0}, "partly_crystallised": false, "strongest_bragg_peak_of_the_cations": 0.251, "mean_atom_of_the_channel_faces": {"bonds_to_insulator_anions": 2.0, "bonds_to_insulator_cations": 0.0, "bonds_along_the_face": 0.0, "share_with_under_four_bonds": 0.0}, "largest_force_left_ev_angstrom": 0.105, "quench_ps": 13.8, "structure_from_learned_potential": {"lattice_angstrom": [[11.229, 0.0, 0.0], [0.0, 11.229, 0.0], [0.0, 0.0, 33.496]], "sites_fractional": [["Ge", 0.9959, 0.9721, 0.4195], ["Ge", 0.278, 0.2961, 0.4267], ["Ge", 0.9677, 0.4822, 0.4184], ["Ge", 0.2671, 0.7746, 0.4105], ["Ge", 0.4699, 0.9803, 0.4207], ["Ge", 0.7651, 0.2696, 0.4151], ["Ge", 0.4951, 0.4919, 0.4103], ["Ge", 0.6934, 0.7063, 0.4201], ["Ge", 0.3659, 0.1332, 0.3815], ["Ge", 0.3686, 0.6218, 0.3726], ["Ge", 0.8685, 0.1096, 0.3789], ["Ge", 0.8565, 0.6227, 0.3772], ["Si", 0.1262, 0.3808, 0.3806], ["Si", 0.1279, 0.8818, 0.3716], ["Si", 0.6289, 0.3738, 0.372], ["Si", 0.6144, 0.8709, 0.3792], ["Si", 0.2512, 0.0083, 0.3352], ["Si", 0.2418, 0.4963, 0.3353], ["Si", 0.7419, 0.9921, 0.337], ["Si", 0.7477, 0.4988, 0.3331], ["Ge", 0.0012, 0.2454, 0.3388], ["Ge", 0.9964, 0.7482, 0.3366], ["Ge", 0.4982, 0.2458, 0.3361], ["Ge", 0.4989, 0.7504, 0.3346], ["Ge", 0.1264, 0.1236, 0.2933], ["Ge", 0.3736, 0.3764, 0.2933], ["Ge", 0.1264, 0.6236, 0.2933], ["Ge", 0.3736, 0.8764, 0.2933], ["Ge", 0.6264, 0.1236, 0.2933], ["Ge", 0.8736, 0.3764, 0.2933], ["Ge", 0.6264, 0.6236, 0.2933], ["Ge", 0.8736, 0.8764, 0.2933], ["Ge", 0.0014, 0.9986, 0.2505], ["Ge", 0.2486, 0.2514, 0.2505], ["Ge", 0.0014, 0.4986, 0.2505], ["Ge", 0.2486, 0.7514, 0.2505], ["Ge", 0.5014, 0.9986, 0.2505], ["Ge", 0.7486, 0.2514, 0.2505], ["Ge", 0.5014, 0.4986, 0.2505], ["Ge", 0.7486, 0.7514, 0.2505], ["Ge", 0.3736, 0.1236, 0.2086], ["Ge", 0.3736, 0.6236, 0.2086], ["Ge", 0.8736, 0.1236, 0.2086], ["Ge", 0.8736, 0.6236, 0.2086], ["Si", 0.1264, 0.3764, 0.2086], ["Si", 0.1264, 0.8764, 0.2086], ["Si", 0.6264, 0.3764, 0.2086], ["Si", 0.6264, 0.8764, 0.2086], ["Si", 0.2486, 0.9986, 0.1676], ["Si", 0.2486, 0.4986, 0.1676], ["Si", 0.7486, 0.9986, 0.1676], ["Si", 0.7486, 0.4986, 0.1676], ["Ge", 0.0014, 0.2514, 0.1676], ["Ge", 0.0014, 0.7514, 0.1676], ["Ge", 0.5014, 0.2514, 0.1676], ["Ge", 0.5014, 0.7514, 0.1676], ["Ge", 0.1264, 0.1236, 0.1257], ["Ge", 0.3736, 0.3764, 0.1257], ["Ge", 0.1264, 0.6236, 0.1257], ["Ge", 0.3736, 0.8764, 0.1257], ["Ge", 0.6264, 0.1236, 0.1257], ["Ge", 0.8736, 0.3764, 0.1257], ["Ge", 0.6264, 0.6236, 0.1257], ["Ge", 0.8736, 0.8764, 0.1257], ["Ge", 0.0026, 0.0029, 0.0833], ["Ge", 0.2535, 0.2454, 0.0837], ["Ge", 0.0015, 0.5024, 0.0833], ["Ge", 0.2472, 0.7555, 0.0799], ["Ge", 0.5029, 0.9984, 0.0827], ["Ge", 0.7425, 0.2547, 0.0842], ["Ge", 0.4988, 0.5081, 0.0806], ["Ge", 0.7442, 0.7491, 0.0825], ["Ge", 0.3806, 0.1232, 0.0405], ["Ge", 0.3696, 0.6296, 0.0349], ["Ge", 0.8623, 0.1214, 0.0455], ["Ge", 0.8707, 0.624, 0.0409], ["Si", 0.1327, 0.3768, 0.046], ["Si", 0.1355, 0.899, 0.0387], ["Si", 0.6312, 0.3843, 0.0413], ["Si", 0.6203, 0.8724, 0.0407], ["Si", 0.2775, 0.0055, 0.9924], ["Si", 0.2685, 0.4675, 0.0015], ["Si", 0.7631, 0.9774, 0.0045], ["Si", 0.778, 0.4732, 0.9995], ["Ge", 0.9838, 0.2648, 0.0111], ["Ge", 0.9779, 0.7868, 0.0078], ["Ge", 0.4931, 0.2702, 0.0012], ["Ge", 0.4762, 0.7838, 0.992], ["O", 0.021, 0.3485, 0.9142], ["O", 0.8749, 0.3661, 0.4361], ["O", 0.2868, 0.6157, 0.6026], ["O", 0.8652, 0.8863, 0.9893], ["O", 0.1626, 0.5314, 0.6749], ["O", 0.2393, 0.0981, 0.9577], ["O", 0.5566, 0.2276, 0.955], ["O", 0.8328, 0.373, 0.7873], ["O", 0.6539, 0.5133, 0.7263], ["O", 0.9715, 0.8526, 0.4561], ["O", 0.038, 0.4988, 0.7522], ["O", 0.9958, 0.0458, 0.5961], ["O", 0.1859, 0.043, 0.5238], ["O", 0.9882, 0.2178, 0.5347], ["O", 0.5209, 0.2961, 0.6986], ["O", 0.7706, 0.244, 0.7121], ["O", 0.2497, 0.8403, 0.8356], ["Ta", 0.5948, 0.1612, 0.7234], ["O", 0.671, 0.6416, 0.8803], ["O", 0.5507, 0.9735, 0.7259], ["Ta", 0.8685, 0.1293, 0.5646], ["O", 0.7153, 0.0688, 0.7588], ["O", 0.7906, 0.0259, 0.8975], ["O", 0.1971, 0.6746, 0.7898], ["O", 0.3983, 0.2679, 0.8324], ["O", 0.0304, 0.7375, 0.9611], ["O", 0.2215, 0.4767, 0.8501], ["Ta", 0.8595, 0.9787, 0.8492], ["Ta", 0.0137, 0.5607, 0.7022], ["Ta", 0.1434, 0.2189, 0.9269], ["O", 0.9933, 0.5589, 0.465], ["Ta", 0.1057, 0.1519, 0.4989], ["Ta", 0.6657, 0.079, 0.4886], ["O", 0.274, 0.0608, 0.8083], ["O", 0.6417, 0.275, 0.769], ["Ta", 0.0724, 0.93, 0.6233], ["O", 0.6826, 0.2201, 0.456], ["O", 0.8977, 0.7801, 0.8696], ["O", 0.4156, 0.4452, 0.6322], ["O", 0.021, 0.976, 0.8324], ["O", 0.9721, 0.8131, 0.6433], ["Ta", 0.8241, 0.8737, 0.4987], ["O", 0.2034, 0.8683, 0.5951], ["O", 0.9799, 0.2049, 0.6775], ["O", 0.8515, 0.6414, 0.7031], ["O", 0.7487, 0.7529, 0.4654], ["O", 0.5204, 0.0134, 0.8081], ["O", 0.693, 0.0415, 0.9688], ["Ta", 0.0276, 0.0836, 0.7118], ["O", 0.3387, 0.9933, 0.6948], ["O", 0.6893, 0.3754, 0.6493], ["O", 0.4016, 0.5983, 0.7995], ["Ta", 0.2697, 0.5056, 0.9088], ["O", 0.1556, 0.681, 0.5259], ["O", 0.5406, 0.9025, 0.6459], ["Ta", 0.5394, 0.4362, 0.6691], ["Ta", 0.4414, 0.8648, 0.6878], ["O", 0.3349, 0.0315, 0.8799], ["O", 0.7257, 0.1631, 0.5345], ["O", 0.0314, 0.1866, 0.969], ["O", 0.3395, 0.7411, 0.6685], ["O", 0.1775, 0.1148, 0.7353], ["O", 0.7443, 0.8017, 0.6638], ["Ta", 0.2663, 0.7373, 0.5651], ["O", 0.5428, 0.7561, 0.9444], ["Ta", 0.6416, 0.9014, 0.7714], ["O", 0.5389, 0.7891, 0.7924], ["Ta", 0.4367, 0.1066, 0.8433], ["O", 0.2636, 0.3316, 0.9141], ["O", 0.7499, 0.9029, 0.8171], ["O", 0.7819, 0.0024, 0.4574], ["O", 0.9071, 0.9982, 0.5266], ["O", 0.9242, 0.7494, 0.5218], ["O", 0.3967, 0.3975, 0.4391], ["O", 0.5416, 0.7489, 0.7158], ["Ta", 0.8132, 0.2073, 0.776], ["O", 0.7584, 0.8181, 0.7393], ["O", 0.9874, 0.5794, 0.8303], ["O", 0.5521, 0.4408, 0.8105], ["Ta", 0.8386, 0.3018, 0.6622], ["O", 0.1661, 0.6396, 0.8967], ["Ta", 0.3696, 0.758, 0.8044], ["Ta", 0.6831, 0.452, 0.7782], ["O", 0.8498, 0.2381, 0.6095], ["O", 0.9267, 0.4427, 0.6713], ["O", 0.0515, 0.0857, 0.4506], ["O", 0.2557, 0.4247, 0.7816], ["O", 0.8303, 0.132, 0.8266], ["O", 0.923, 0.587, 0.9086], ["O", 0.3644, 0.872, 0.4361], ["Ta", 0.0458, 0.7051, 0.4844], ["O", 0.6797, 0.9292, 0.5198], ["O", 0.4211, 0.5325, 0.6999], ["O", 0.1746, 0.7177, 0.4478], ["O", 0.374, 0.373, 0.9907], ["O", 0.7589, 0.0105, 0.5981], ["O", 0.855, 0.9889, 0.6783], ["Ta", 0.379, 0.4353, 0.8204], ["O", 0.7521, 0.5915, 0.8039], ["O", 0.5677, 0.1316, 0.8798], ["O", 0.6394, 0.1094, 0.6696], ["O", 0.9831, 0.9303, 0.7345], ["Ta", 0.1814, 0.9786, 0.8552], ["Ta", 0.6768, 0.6712, 0.696], ["Ta", 0.8281, 0.6141, 0.8543], ["O", 0.402, 0.7736, 0.5442], ["O", 0.4354, 0.1566, 0.7496], ["Ta", 0.0347, 0.7345, 0.9063], ["O", 0.1205, 0.0038, 0.6687], ["O", 0.3873, 0.5945, 0.9367], ["O", 0.1094, 0.8828, 0.8985], ["Ta", 0.5111, 0.6565, 0.8986], ["O", 0.3425, 0.867, 0.7591], ["O", 0.1164, 0.1293, 0.8832], ["Ta", 0.6739, 0.1431, 0.9232], ["Ta", 0.3165, 0.574, 0.6581], ["O", 0.2181, 0.2604, 0.4743], ["O", 0.1917, 0.5, 0.9623], ["O", 0.807, 0.4444, 0.8677], ["Ta", 0.1285, 0.5359, 0.8011], ["O", 0.513, 0.0408, 0.4674], ["O", 0.7812, 0.2667, 0.9205], ["O", 0.0477, 0.7238, 0.7085], ["O", 0.4395, 0.7511, 0.8621], ["O", 0.4255, 0.5039, 0.875], ["Ta", 0.9034, 0.8236, 0.6997], ["Ta", 0.8698, 0.419, 0.9186], ["Ta", 0.7077, 0.9716, 0.6473], ["O", 0.7427, 0.4979, 0.9536], ["O", 0.3667, 0.8977, 0.9795], ["Ta", 0.3191, 0.0411, 0.7514], ["O", 0.9619, 0.1688, 0.757], ["O", 0.8915, 0.3819, 0.988], ["O", 0.5905, 0.5937, 0.4364], ["O", 0.6123, 0.5962, 0.6532]]}, "structure_after_r2scan": {"lattice_angstrom": [[11.229, 0.0, 0.0], [0.0, 11.229, 0.0], [0.0, 0.0, 33.496]], "sites_fractional": [["Ge", 0.004, 0.9685, 0.4196], ["Ge", 0.2816, 0.2999, 0.424], ["Ge", 0.9711, 0.478, 0.4161], ["Ge", 0.2723, 0.7728, 0.4107], ["Ge", 0.4749, 0.9792, 0.4194], ["Ge", 0.77, 0.2651, 0.4149], ["Ge", 0.5003, 0.4911, 0.4088], ["Ge", 0.6956, 0.7044, 0.418], ["Ge", 0.3683, 0.1323, 0.3819], ["Ge", 0.3709, 0.6203, 0.3726], ["Ge", 0.8728, 0.1043, 0.3798], ["Ge", 0.8588, 0.6202, 0.3768], ["Si", 0.1299, 0.3815, 0.3791], ["Si", 0.133, 0.8788, 0.3719], ["Si", 0.6336, 0.3704, 0.372], ["Si", 0.6178, 0.8704, 0.3786], ["Si", 0.2524, 0.0085, 0.3348], ["Si", 0.2437, 0.4978, 0.3341], ["Si", 0.7444, 0.9925, 0.3365], ["Si", 0.7482, 0.4979, 0.3326], ["Ge", 0.002, 0.2443, 0.3387], ["Ge", 0.9976, 0.7482, 0.3361], ["Ge", 0.4991, 0.2459, 0.3357], ["Ge", 0.4996, 0.7513, 0.3342], ["Ge", 0.1264, 0.1236, 0.2933], ["Ge", 0.3736, 0.3764, 0.2933], ["Ge", 0.1264, 0.6236, 0.2933], ["Ge", 0.3736, 0.8764, 0.2933], ["Ge", 0.6264, 0.1236, 0.2933], ["Ge", 0.8736, 0.3764, 0.2933], ["Ge", 0.6264, 0.6236, 0.2933], ["Ge", 0.8736, 0.8764, 0.2933], ["Ge", 0.0014, 0.9986, 0.2505], ["Ge", 0.2486, 0.2514, 0.2505], ["Ge", 0.0014, 0.4986, 0.2505], ["Ge", 0.2486, 0.7514, 0.2505], ["Ge", 0.5014, 0.9986, 0.2505], ["Ge", 0.7486, 0.2514, 0.2505], ["Ge", 0.5014, 0.4986, 0.2505], ["Ge", 0.7486, 0.7514, 0.2505], ["Ge", 0.3736, 0.1236, 0.2086], ["Ge", 0.3736, 0.6236, 0.2086], ["Ge", 0.8736, 0.1236, 0.2086], ["Ge", 0.8736, 0.6236, 0.2086], ["Si", 0.1264, 0.3764, 0.2086], ["Si", 0.1264, 0.8764, 0.2086], ["Si", 0.6264, 0.3764, 0.2086], ["Si", 0.6264, 0.8764, 0.2086], ["Si", 0.2486, 0.9986, 0.1676], ["Si", 0.2486, 0.4986, 0.1676], ["Si", 0.7486, 0.9986, 0.1676], ["Si", 0.7486, 0.4986, 0.1676], ["Ge", 0.0014, 0.2514, 0.1676], ["Ge", 0.0014, 0.7514, 0.1676], ["Ge", 0.5014, 0.2514, 0.1676], ["Ge", 0.5014, 0.7514, 0.1676], ["Ge", 0.1264, 0.1236, 0.1257], ["Ge", 0.3736, 0.3764, 0.1257], ["Ge", 0.1264, 0.6236, 0.1257], ["Ge", 0.3736, 0.8764, 0.1257], ["Ge", 0.6264, 0.1236, 0.1257], ["Ge", 0.8736, 0.3764, 0.1257], ["Ge", 0.6264, 0.6236, 0.1257], ["Ge", 0.8736, 0.8764, 0.1257], ["Ge", 0.004, 0.0014, 0.0835], ["Ge", 0.2549, 0.2444, 0.0839], ["Ge", 0.0028, 0.5005, 0.0834], ["Ge", 0.249, 0.7533, 0.0803], ["Ge", 0.504, 0.9973, 0.0834], ["Ge", 0.7448, 0.2525, 0.0845], ["Ge", 0.5015, 0.5056, 0.0806], ["Ge", 0.747, 0.7463, 0.0827], ["Ge", 0.3829, 0.1216, 0.0404], ["Ge", 0.372, 0.6268, 0.0351], ["Ge", 0.8643, 0.12, 0.0448], ["Ge", 0.8737, 0.6216, 0.0399], ["Si", 0.135, 0.3752, 0.0454], ["Si", 0.1377, 0.8959, 0.0388], ["Si", 0.6343, 0.3807, 0.0406], ["Si", 0.6236, 0.8719, 0.0416], ["Si", 0.2807, 0.9988, 0.9939], ["Si", 0.2747, 0.4631, 0.0018], ["Si", 0.7668, 0.9737, 0.0047], ["Si", 0.782, 0.4696, 0.9994], ["Ge", 0.9887, 0.2607, 0.011], ["Ge", 0.9824, 0.7842, 0.0079], ["Ge", 0.4987, 0.2651, 0.0007], ["Ge", 0.481, 0.7812, 0.9943], ["O", 0.0254, 0.3406, 0.9153], ["O", 0.8848, 0.3583, 0.4345], ["O", 0.2977, 0.5985, 0.6046], ["O", 0.8687, 0.8825, 0.9894], ["O", 0.1993, 0.4967, 0.6785], ["O", 0.2408, 0.0891, 0.9585], ["O", 0.559, 0.2193, 0.9537], ["O", 0.8552, 0.3527, 0.788], ["O", 0.6874, 0.4983, 0.727], ["O", 0.9757, 0.8467, 0.4552], ["O", 0.0576, 0.4977, 0.753], ["O", 0.0196, 0.0409, 0.5921], ["O", 0.2051, 0.0631, 0.5243], ["O", 0.9915, 0.2151, 0.5331], ["O", 0.5527, 0.2836, 0.6957], ["O", 0.7961, 0.2229, 0.7114], ["O", 0.271, 0.8437, 0.8358], ["Ta", 0.6155, 0.148, 0.7227], ["O", 0.6834, 0.6352, 0.881], ["O", 0.5629, 0.9637, 0.7293], ["Ta", 0.8811, 0.1172, 0.5626], ["O", 0.7317, 0.0487, 0.7593], ["O", 0.796, 0.018, 0.8971], ["O", 0.2143, 0.6721, 0.793], ["O", 0.4029, 0.2655, 0.8345], ["O", 0.038, 0.7362, 0.9609], ["O", 0.2356, 0.4712, 0.8505], ["Ta", 0.8685, 0.9611, 0.8505], ["Ta", 0.0457, 0.5401, 0.7002], ["Ta", 0.1466, 0.208, 0.927], ["O", 0.0013, 0.5545, 0.4625], ["Ta", 0.1148, 0.1585, 0.4974], ["Ta", 0.6722, 0.075, 0.4883], ["O", 0.2691, 0.0633, 0.809], ["O", 0.6652, 0.2582, 0.768], ["Ta", 0.1012, 0.9262, 0.6177], ["O", 0.6905, 0.2185, 0.457], ["O", 0.9054, 0.7734, 0.8708], ["O", 0.4484, 0.435, 0.6305], ["O", 0.0275, 0.9609, 0.8306], ["O", 0.9955, 0.8115, 0.6362], ["Ta", 0.8277, 0.8651, 0.4971], ["O", 0.2267, 0.8545, 0.5887], ["O", 0.0111, 0.1891, 0.6789], ["O", 0.8843, 0.6276, 0.7015], ["O", 0.752, 0.7489, 0.4636], ["O", 0.4821, 0.007, 0.8046], ["O", 0.6967, 0.0335, 0.9678], ["Ta", 0.0659, 0.0644, 0.7115], ["O", 0.3627, 0.9778, 0.6974], ["O", 0.7249, 0.3692, 0.6503], ["O", 0.4233, 0.5983, 0.802], ["Ta", 0.2814, 0.496, 0.9096], ["O", 0.1549, 0.6622, 0.5272], ["O", 0.5616, 0.88, 0.6504], ["Ta", 0.572, 0.4256, 0.6676], ["Ta", 0.4593, 0.8466, 0.6921], ["O", 0.3303, 0.0377, 0.8829], ["O", 0.7353, 0.1537, 0.5353], ["O", 0.0335, 0.1794, 0.969], ["O", 0.3641, 0.7198, 0.6713], ["O", 0.2088, 0.095, 0.7364], ["O", 0.7718, 0.7816, 0.6621], ["Ta", 0.2773, 0.7106, 0.5633], ["O", 0.55, 0.7484, 0.9473], ["Ta", 0.6713, 0.8781, 0.7663], ["O", 0.5623, 0.7906, 0.7965], ["Ta", 0.433, 0.1056, 0.8463], ["O", 0.2666, 0.3222, 0.9143], ["O", 0.7633, 0.8908, 0.8158], ["O", 0.7885, 0.9998, 0.4571], ["O", 0.9158, 0.9886, 0.5259], ["O", 0.9274, 0.7427, 0.5203], ["O", 0.4019, 0.397, 0.4373], ["O", 0.5808, 0.7447, 0.7215], ["Ta", 0.8363, 0.1867, 0.7754], ["O", 0.7933, 0.7984, 0.7378], ["O", 0.0008, 0.5781, 0.8317], ["O", 0.5658, 0.4251, 0.8072], ["Ta", 0.8692, 0.2819, 0.6627], ["O", 0.1798, 0.6319, 0.8983], ["Ta", 0.3947, 0.7576, 0.8075], ["Ta", 0.7062, 0.434, 0.7789], ["O", 0.8688, 0.218, 0.611], ["O", 0.9599, 0.4235, 0.6702], ["O", 0.0644, 0.0781, 0.4512], ["O", 0.2749, 0.4274, 0.7816], ["O", 0.8449, 0.1154, 0.8262], ["O", 0.9324, 0.5781, 0.9093], ["O", 0.3737, 0.868, 0.4352], ["Ta", 0.0521, 0.6972, 0.4841], ["O", 0.685, 0.9225, 0.5186], ["O", 0.4544, 0.5152, 0.6996], ["O", 0.1851, 0.7209, 0.4505], ["O", 0.3785, 0.3675, 0.9906], ["O", 0.7765, 0.994, 0.5974], ["O", 0.8733, 0.9706, 0.677], ["Ta", 0.3958, 0.4332, 0.8204], ["O", 0.7677, 0.5773, 0.8038], ["O", 0.5747, 0.1162, 0.878], ["O", 0.6598, 0.088, 0.6702], ["O", 0.02, 0.9054, 0.7282], ["Ta", 0.1852, 0.9761, 0.8533], ["Ta", 0.7095, 0.6573, 0.6983], ["Ta", 0.8389, 0.6045, 0.855], ["O", 0.4098, 0.7339, 0.5388], ["O", 0.4549, 0.1554, 0.7458], ["Ta", 0.0457, 0.7258, 0.9066], ["O", 0.1498, 0.9948, 0.6641], ["O", 0.4028, 0.5777, 0.9385], ["O", 0.1187, 0.8724, 0.8965], ["Ta", 0.525, 0.6479, 0.9015], ["O", 0.3674, 0.8474, 0.7577], ["O", 0.111, 0.1196, 0.8834], ["Ta", 0.6788, 0.1348, 0.9225], ["Ta", 0.3438, 0.5542, 0.6584], ["O", 0.2162, 0.2725, 0.4714], ["O", 0.1995, 0.4947, 0.9621], ["O", 0.8165, 0.4369, 0.8676], ["Ta", 0.1441, 0.5345, 0.8029], ["O", 0.5206, 0.0388, 0.466], ["O", 0.7838, 0.2605, 0.9201], ["O", 0.0834, 0.7029, 0.6959], ["O", 0.4546, 0.7463, 0.866], ["O", 0.4391, 0.4986, 0.8752], ["Ta", 0.938, 0.8042, 0.6922], ["Ta", 0.8759, 0.4112, 0.9197], ["Ta", 0.7287, 0.9521, 0.6467], ["O", 0.7464, 0.4939, 0.9533], ["O", 0.371, 0.8927, 0.9801], ["Ta", 0.3565, 0.0267, 0.756], ["O", 0.9811, 0.1367, 0.7563], ["O", 0.896, 0.3788, 0.9872], ["O", 0.5922, 0.5946, 0.4353], ["O", 0.6389, 0.5896, 0.6552]]}, "definitions": "The barrier for holes is the channel's valence edge less the insulator's, and that for electrons is the insulator's conduction edge less the channel's. By our own rule, the glass's valence edge passes over one filled level for every 20 anions, which in oxides usually puts it 0.2 to 0.7 eV under the highest, and with nitrogen can put it further. Its conduction edge passes over up to as many empty levels that are spread over fewer than ten atoms.", "run_times": ["r²SCAN and HSE06 on the channel's crystal in our DFT code (8 atoms): 227 s on 16 vCPUs (AMD EPYC).", "melt, quench and vibrations of the glass with PET-MAD, 6 runs (98 atoms): 900 to 1,981 s each on 4 vCPUs (AMD EPYC, Intel Xeon).", "r²SCAN relaxation of the glass in our DFT code, 6 runs (98 atoms): 135 to 507 s each on 16 vCPUs (AMD EPYC, Intel Xeon).", "levels of the glass in our DFT code, once with HSE06 and twice with dielectric-dependent PBE0, 6 runs (98 atoms): 205 to 414 s each on 16 vCPUs (AMD EPYC).", "melt and quench of the insulator on the channel with PET-MAD, 10 runs (223 atoms): 582 to 1,497 s each on 16 vCPUs (AMD EPYC, Intel Xeon).", "r²SCAN relaxation of the stack in our DFT code, 10 runs (223 atoms): 195 to 1,107 s each on 16 vCPUs (AMD EPYC, Intel Xeon)."]}